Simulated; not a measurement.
{"property": "migration barrier of a dopant or an impurity", "host": "Ga2O3", "host_structure": "β-phase", "guest": "Li", "defect": "interstitial Li", "charge": 1, "unpaired_electrons": 0, "choice_of_charge": "Only this charge was tried. It needn't be the stable one at a given Fermi level.", "definition": "The highest point of the lowest path that was found on which the guest can travel without end in at least one direction, counted from the defect's lowest form (a form is a relaxed local minimum), at a fixed charge and spin. As for diffusion in equilibrium, the path needn't pass through that form, though a guest that starts there has to get out of it first. The guest may take a host atom's site while that atom stays beside it (within 3.3 Å for the lowest form, unless the path has a lower one, and about 4.5 Å on the way, or 0.3 Å more in the larger cell). It leaves out the energy to form the defect, and any trapping at others.", "method": "Plane-wave PAW DFT in our DFT code, on the host's r²SCAN lattice, with the supercell fixed and all atoms free. Forms were relaxed from many starts and joined by climbing-image elastic bands, in r²SCAN at 420 eV, in 90 sites with one mean-value k-point. The search then went on from its low forms and hops in 240 sites with one mean-value k-point. In all it took 89 relaxations and 34 bands in r²SCAN. r²SCAN's barrier is from single points on the deciding structures, at 520 eV with 2×2×2 k-points. HSE06's adds to each of those the change from r²SCAN to HSE06 in the 90-site cell, where both relaxed the forms and the bands. HSE06 had no search of its own. The barrier has no spin polarisation. Single points at 420 eV, with the searches' k-points, then tested the lowest form and the highest saddle against r²SCAN's triplet and, if that lay under 2.5 eV above, against a start with opposite spins. Warnings about magnetism can come from those. A charged cell has a uniform background, and no correction, which would nearly cancel in a barrier. There is no zero-point, thermal, spin–orbit or added dispersion term.", "known_errors": "Against measured barriers of interstitials, r²SCAN missed 13 in covalent semiconductors, mostly silicon, by 0.11 eV on average (at worst 0.75 too low); 5 of H, Li and He in TiO₂, SnO₂ and In₂O₃ by 0.42 eV on average (at worst 1.15 too low); and 10 loosely measured ones, most in nitrides, by 0.43 eV on average (at worst 1.15 too low). HSE06 did about as well. None was of a halogen or in HfO₂, ZrO₂ or Al₂O₃, and a measured barrier can include trapping or be along a harder direction. The search can miss a lower form or path. A second one, with other random starts and twice the effort, moved 3 of 97 barriers by over 0.1 eV. VASP, on the same structures, came within 0.02 eV of 18 r²SCAN barriers of closed-shell defects in hosts with a gap, on average, and 0.11 at worst.", "migration_barrier_eV": {"r2SCAN": 0.35, "HSE06": 0.35}, "r2SCAN_barrier_is_for_travel": "along [0 1 0]", "directions": {"about": "These are r²SCAN's as relaxed, and those by extent count from form A. Directions and planes are in the conventional cell, and stand for their equivalents, which together may span more dimensions than one path does. All but the lowest had a lighter search, and so are upper bounds.", "r2SCAN_barriers_by_extent_of_travel_eV": {"along [0 1 0]": 0.35, "within the (2 0 -1) plane": 1.19, "in all three dimensions": 1.7}}, "path": {"about": "Structures and energies here are r²SCAN's as relaxed, before the final single points, and energies count from form A. A letter stands for all of a form's copies by symmetry, and a hop may be taken either way. Up to five of the lowest forms are listed, with those on the path. Other atoms than those named may lie well off their sites.", "forms": {"A": {"r2SCAN_energy_eV": 0.0, "is": "Li between the sites. Nearest to the guest are 3 O at 1.74 to 1.84 Å."}, "B": {"r2SCAN_energy_eV": 0.53, "is": "Li between the sites. Nearest to the guest are 6 O at 1.99 to 2.03 Å and 2 Ga at 2.14 Å."}, "C": {"r2SCAN_energy_eV": 0.53, "is": "Li between the sites. Nearest to the guest are 4 O at 1.77 to 1.92 Å and 2 Ga at 2.18 Å."}, "D": {"r2SCAN_energy_eV": 0.55, "is": "Li between the sites. Nearest to the guest are 6 O at 1.91 to 2.09 Å and 2 Ga at 2.12 Å."}, "E": {"r2SCAN_energy_eV": 0.71, "is": "Li between the sites. Nearest to the guest are 4 O at 1.72 to 1.88 Å."}}, "hops": [{"hop": 1, "between": ["A", "A"], "largest_moves": "Li by 1.6 Å", "r2SCAN_energies_along_it_eV": [0.0, 0.15, 0.35, 0.12, 0.0], "is_the_highest": true}], "a_sequence_of_hops_that_repeats": [1], "at_the_highest_saddle": "Nearest to the guest are 2 O at 1.70 to 1.75 Å."}, "r2SCAN_as_relaxed_by_sites_in_the_supercell_eV": {"90": 0.35, "240": 0.35, "90, for the larger cell's form and saddle": 0.35}, "structures": {"about": "The cells are the host's r²SCAN ones. The atoms are those within 4.5 Å of the guest, in Å from it, as r²SCAN relaxed them. The saddle needn't lie beside the lowest form.", "space_group": "C2/m (12)", "conventional_cell_ang": [[12.255, 0.0, 0.0], [0.0, 3.039, 0.0], [-1.386, 0.0, 5.64]], "supercell_ang": [[13.641, 0.0, -5.64], [-2.772, 9.117, 11.281], [-2.772, -9.117, 11.281]], "lowest_form": ["Li 0.00 0.00 0.00", "O -1.58 0.00 0.73", "O 1.05 -1.46 -0.39", "O 1.05 1.46 -0.39", "O -0.57 0.00 -2.18", "Ga 1.52 0.00 -1.74", "Ga -2.12 0.00 -1.08", "Ga 1.55 -1.55 1.41", "Ga 1.55 1.55 1.41", "O 2.49 0.00 1.66", "O 0.12 -1.49 2.60", "O 0.12 1.49 2.60", "Ga -1.81 -1.53 1.97", "Ga -1.81 1.53 1.97", "O -1.43 -3.03 0.80", "O -1.43 3.03 0.80", "O 3.33 0.00 -1.25", "O -2.96 -1.58 -1.29", "O -2.96 1.58 -1.29", "Ga 1.34 -3.03 -1.57", "Ga 1.34 3.03 -1.57", "O 1.52 -1.51 -2.99", "O 1.52 1.51 -2.99", "Ga -1.90 -3.05 -0.97", "Ga -1.90 3.05 -0.97", "O -0.55 -3.00 -2.25", "O -0.55 3.00 -2.25", "O -1.94 0.00 3.34", "Ga -0.41 -1.52 -3.65", "Ga -0.41 1.52 -3.65", "Ga -0.04 0.00 4.03", "O 2.48 -3.08 1.65", "O 2.48 3.08 1.65", "O -3.71 -1.53 1.63", "O -3.71 1.53 1.63"], "highest_saddle": ["Li 0.00 0.00 0.00", "O 1.50 -0.77 -0.25", "O -1.31 0.79 0.85", "O -0.31 0.69 -1.99", "Ga -1.89 0.84 -0.96", "Ga 1.76 0.79 -1.54", "Ga 1.89 -0.78 1.58", "O 1.29 2.22 -0.30", "O -1.14 -2.19 0.89", "Ga -1.57 -0.74 2.13", "O 0.40 -0.71 2.72", "Ga -1.67 -2.27 -0.87", "O -2.69 -0.77 -1.17", "O -0.26 -2.24 -2.10", "Ga 1.66 -2.29 -1.47", "Ga 1.76 2.29 1.48", "O 2.78 0.80 1.80", "O 1.79 -0.73 -2.85", "Ga -1.53 2.31 2.08", "O 0.38 2.27 2.74", "Ga -0.14 -0.75 -3.50", "O -2.70 2.41 -1.17", "O 3.60 0.78 -1.14", "O -1.67 0.77 3.47", "O -3.45 -0.74 1.75", "O 1.27 -3.79 -0.30", "O 2.78 -2.33 1.80", "O 1.77 2.27 -2.87", "O -1.15 3.82 0.92", "Ga -0.13 2.31 -3.55", "Ga 0.24 0.78 4.16", "Ga -1.61 3.85 -0.84", "O -0.27 3.78 -2.14", "Ga 1.61 3.80 -1.44", "O 3.56 -2.28 -1.15", "Ga 1.73 -3.80 1.47", "O -2.04 -0.74 -3.86", "O -1.67 -2.24 3.48", "O -3.43 2.31 1.75"]}, "warnings_in_any_run_including_those_set_aside": {"cutoff_below_recommended": "The cutoff of 420 eV is below the recommended 500 eV.", "neb_end_point": "The last end point is at least 0.715 eV higher than another geometry on the same side of the energy maximum, so the barrier from this end point is underestimated.", "lost_moment": "An atom or the cell lost its initial magnetic moment."}, "run_times": ["a first look at one charge, with several r²SCAN relaxations side by side, in our DFT code (91 atoms): 161 s on 16 vCPUs (AMD EPYC).", "a stretch of the search, which is many r²SCAN relaxations and elastic bands, in our DFT code, 3 runs (91 to 241 atoms): 294 to 2,522 s each on 16 vCPUs (AMD EPYC).", "r²SCAN single point, in our DFT code, 2 runs (91 atoms): 19 to 22 s each on 16 vCPUs (AMD EPYC).", "r²SCAN single point, at the higher cutoff and on the finer mesh, in our DFT code, 2 runs (241 atoms): 238 to 260 s each on 16 vCPUs (AMD EPYC).", "relaxations in r²SCAN and then in HSE06, in our DFT code (91 atoms): 78 s on 16 vCPUs (AMD EPYC).", "elastic bands in r²SCAN and then in HSE06, with their ends' relaxations, in our DFT code (91 atoms): 297 s on 16 vCPUs (AMD EPYC).", "HSE06 single point, in our DFT code (91 atoms): 66 s on 16 vCPUs (AMD EPYC).", "r²SCAN single points that test a closed shell against spin-polarised states, in our DFT code, 3 runs (91 to 241 atoms): 46 to 254 s each on 16 vCPUs (AMD EPYC)."]}